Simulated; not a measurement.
{"formula": "YOF", "space_group": "P4/nmm", "property": "point defect", "of": {"defect": "N on O's site"}, "method": {"name": "r²SCAN supercell at one k-point, searched from several starting structures in PBEsol, corrected for its size, and set against HSE06's band edges", "program": "VASP 6.6.1, with our DFT code for the band edges and the permittivity, and pydefect 0.10.1 for the correction", "known_error": "Twenty-four acceptors' levels were 0.26 eV from measured ones on average, and mostly too deep; formation energies were 0.5 eV off for Schottky and Frenkel pairs, nearly all in halides, and a like calculation of neutral oxygen vacancies was 0.8 eV off."}, "notes": ["Charges from +3 to −1 were calculated, in a supercell of 60 atoms whose images lie 10.2 Å apart. There, at one mean-value k-point, away from Γ, VASP relaxed 14 defect structures with PBEsol, and then, with r²SCAN, the best at each charge that the defect held. A relaxation stops, often at its first step in the second functional, once it is predicted to gain under 4 meV more in the first or 8 meV in the second, and that gain is counted. One that runs out of steps may have up to 50 meV left. The size correction (after Kumagai and Oba) uses a static permittivity of 9.2 to 15.8 by axis.", "The remaining notes are on the crystal's structure and ground state.", "A real form can lie above another if it is made at high pressure or temperature. DFT can also misrank two forms, as r²SCAN puts rutile above anatase, and hcp Co above bcc.", "The gap in r²SCAN is typically 20 to 30% too narrow, by our tests."], "caution": "Some of these results are doubtful; see the notes after them.", "structure": {"origin_choice": 2, "cell": {"a": 3.833, "c": 5.45}, "sites": [["Y", "2c", 0.25, 0.25, 0.2113], ["O", "2a", 0.75, 0.25, 0], ["F", "2b", 0.75, 0.25, 0.5]], "relaxed_in": "r²SCAN", "starting_structure": "a calculated one from the Materials Project"}, "values": {"host_band_gap_eV": 6.64, "stable_charges": null, "transition_levels": [{"charges": "+3/+2", "above_valence_band_eV": 1.33, "below_conduction_band_eV": 5.3}, {"charges": "+2/+1", "above_valence_band_eV": null, "below_conduction_band_eV": null}, {"charges": "+1/0", "above_valence_band_eV": null, "below_conduction_band_eV": null}, {"charges": "0/-1", "above_valence_band_eV": 2.32, "below_conduction_band_eV": 4.32}], "formation_energy_with_fermi_level_at_valence_band_top_eV": {"+3": -3.19, "+2": -1.86, "+1": null, "0": 2.37, "-1": 4.69}, "formation_energy_with_fermi_level_in_mid_gap_eV": 1.37, "growth_for_these_energies": {"favours_the_defect": "most", "chemical_potentials_from_elements_at_0_K_eV": {"N": -1.03, "O": -4.6}, "in_equilibrium_with": ["N₂ gas at 1000 K and 1 bar", "solid YN from the Materials Project", "solid Y₃O₂F₅ (structure by analogy)"]}, "unpaired_electrons": {"+3": 2, "+2": 1, "+1": 0, "0": 1, "-1": 0}, "capture_of_a_carrier": {"charge_before": 0, "captures": "electron", "zero_phonon_line_eV": 4.32, "relaxation_energy_eV": 1.45, "mean_phonon_energy_meV": 50, "huang_rhys_factor": 28.7, "classical_barrier_to_nonradiative_capture_eV": 1.43, "emission_peak_if_radiative_eV": 2.87, "emission_width_at_300_K_eV": 0.73}}, "ground_state": {"method": "r²SCAN", "program": "our DFT code", "energy_above_hull_meV_per_atom": 17, "magnetic_order": "none"}, "notes_on_the_results": {"notes": ["Aligned by the mean electrostatic potential, HSE06's valence-band top lies 0.73 eV below r²SCAN's, and its conduction-band bottom 0.34 eV above r²SCAN's, whose gap is 5.57 eV with the supercell's settings. Unless it is said below, a deep level stays put while those edges move, so its depth changes by that edge's shift.", "At a charge of −1, it has 4 Y at 2.18 Å, 4 O at 2.77 Å and 2 F at 2.79 Å, where O had 4 Y at 2.24 Å, 4 O at 2.71 Å and 2 F at 2.73 Å. At a charge of 0, with one unpaired electron and 65% of the atoms' spin on one N, it has 4 Y at 2.28 Å, 4 O at 2.62 to 2.76 Å and 2 F at 2.78 Å, where O had 4 Y at 2.24 Å, 4 O at 2.71 Å and 2 F at 2.73 Å. At a charge of +2, with one unpaired electron and 80% of the atoms' spin on one N and one O, it has 3 O at 1.39 to 2.76 Å, 2 Y at 2.32 Å and 2 F at 2.77 Å, where O had 4 Y at 2.24 Å, 4 O at 2.71 Å and 2 F at 2.73 Å, and lies 0.4 Å off the site, and one O atom has moved 0.9 Å towards the defect's site. At a charge of +3, with two unpaired electrons and 84% of the atoms' spin on one N and one O, it has 4 O at 1.28 to 2.79 Å and 2 F at 2.69 Å, where O had 4 Y at 2.24 Å, 4 O at 2.71 Å and 2 F at 2.73 Å, and lies 0.3 Å off the site, and one O atom has moved 1.2 Å towards the defect's site.", "At a charge of +1 it or the atoms near it can rearrange, but the best such structure that was found misses being stable by 0.25 eV where it comes nearest: it has 4 O at 1.58 to 2.89 Å, 4 Y at 2.27 to 2.43 Å and 2 F at 2.81 Å, where O had 4 Y at 2.24 Å, 4 O at 2.71 Å and 2 F at 2.73 Å, and lies 0.4 Å off the site, and one O atom has moved 0.7 Å towards the defect's site.", "At a charge of 0 the defect can capture an electron from the conduction-band bottom, which frees 4.32 eV. The atoms then move, by 2.7 amu^½ Å in mass-weighted distance, and give 1.45 eV to phonons, so the emission peaks at 2.87 eV. Of that relaxation, 0.48 eV is the correction for the cell's size, mostly for the ions' polarisation beyond it. The motion and its forces are only those within the cell. By the forces that set off that motion, the phonons' mean energy is 50 meV, and so the Huang–Rhys factor is 29. That makes the band 0.64 eV wide at half its height in the cold, and 0.73 eV at 300 K. The two states' parabolas cross 1.4 eV up, which is the classical barrier to capture without light. Any error in HSE06's gap passes into these energies. Stiff modes rule the phonons' mean energy, so the Huang–Rhys factor is a lower bound. The electron is taken from its band's edge, though by this method it first traps itself in this crystal, by perhaps 0.66 eV, which would lower the zero-phonon line by as much. In our tests in GaN, this method's emission peaks were 0.15 to 0.9 eV too low.", "The closed shell at a charge of +1 came out unstable beside a stable open one, from whose structure it wasn't started. So a lower form or spin of it may have been missed, and its energy and levels aren't settled.", "These numbers aren't settled, and are only for information. The charges that came out stable are +3, +2, 0 and −1. With the Fermi level at the valence-band top, the formation energy came out at 0.51 eV at a charge of +1. Counted from the valence-band top, the runs put the level (+2/0) at 2.12 eV.", "F₂, N₂ and O₂ are taken as no richer than at 1000 K and 1 bar, and all else is at 0 K. With the Fermi level less than 1.06 eV above the valence-band top, or less than 1.94 eV below the conduction-band bottom, its energy is below zero, so it would form until it had pushed the Fermi level back.", "No charge more positive than +3 was calculated, though it may reach one, so a level may be missing, and the formation energy too high. Each charge's spin was chosen in PBEsol, at a k-point that splits degenerate levels, so a higher one may be the true one. Only the nearest neighbours are listed, so longer bonds may be left out. HSE06 often makes so wide a gap too narrow, by a few tenths of an eV or, in the widest, by over 2 eV, so levels may lie further from one edge or both than is given, and one just inside the true gap may be missed. The edges' error also passes into the formation energies of charged states, and of those with a shallow or localised carrier.", "The remaining notes are on the crystal's structure and ground state.", "The crystal lies 17 meV per atom above another structure of this formula, a measured one (COD 2106385) in space group R-3m."]}, "run_times": {"this_property": ["Our DFT code, r²SCAN single point (6 atoms, 108 k-points): 4 s on 4 vCPUs (AMD EPYC).", "Our DFT code, HSE06 single point with band energies (6 atoms, 64 k-points, bands at 4 k-points): 15 s on 16 vCPUs (AMD EPYC).", "Our DFT code, r²SCAN single point with band energies (6 atoms, 216 k-points, bands at 4 k-points): 5 s on 4 vCPUs (AMD EPYC).", "Our DFT code, r²SCAN DFPT Γ-point phonons, permittivity and Born charges with their ground state (6 atoms, 108 k-points, 108-point k-mesh for the density and further k-points of its own for the field's response): 17 s on 4 vCPUs (AMD EPYC).", "pydefect, finite-size charge corrections, 17 runs: 2 to 3 s each on 4 vCPUs, summing to 36 s.", "Its runs, timed or not, include those on the perfect crystal, and any on an element, but not those behind its hull of competing phases."]}}